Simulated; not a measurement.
{"formula": "Ca2AgPuO6", "space_group": "C2/m", "property": "effective masses", "method": {"name": "r²SCAN without spin–orbit coupling or phonons, as the bare bands' conductivity masses, averaged over each edge's carriers at 300 K", "program": "The DFT code and BoltzTraP2 26.3.1"}, "notes": ["A carrier's mass is the harmonic mean over directions.", "The distance to the next band is the least at one k-point, among the states within 0.1 eV of the edge.", "The masses are averaged over magnetic domains.", "The moments are held in their order, which a real crystal may have lost at 300 K. Another order, even of nearly the same energy, can halve or double a heavy mass.", "Values are capped at 50 mₑ. A heavier mass is only rough, and the interpolation's noise can make it far too light.", "In reality an actinide's 5f bands are much changed by spin–orbit coupling and by correlation, which are left out, so the figures for any edge that is made of them are only a rough guide.", "The remaining notes are on the crystal's structure and ground state.", "A partly filled 5f shell has several states in r²SCAN, and a calculation can end in one that is up to 0.1 eV per atom above the lowest, with another gap and another ranking of the magnetic orders.", "r²SCAN puts the filled 5f levels of plutonium too high and the empty ones too low, so the real gap may be much wider than r²SCAN's, as it was by 1.5 to 2 eV in our tests of three dioxides.", "With spin–orbit coupling a gap in r²SCAN is usually too narrow, so it needn't be nearer the real one than the gap without.", "r²SCAN can choose the wrong magnetic order, or give one to a crystal that really has none."], "caution": "Some of these results are doubtful; see the notes after them.", "structure": {"cell": {"a": 10.479, "b": 5.748, "c": 5.684, "beta": 122.05}, "sites": [["Ag", "2a", 0, 0, 0], ["Ca", "4i", 0.25, 0, 0.7043], ["Pu", "2d", 0, 0.5, 0.5], ["O", "4i", 0.3051, 0, 0.1524], ["O", "8j", 0.0845, 0.2587, 0.3552]], "relaxed_in": "r²SCAN", "starting_structure": "a calculated one from the Alexandria database"}, "values": {"electron_mass_mₑ": 6.6, "electron_masses_by_direction_mₑ": {"at 14° from c": 3.2, "along b": 12, "at 14° from the normal to the bc plane": 16}, "electron_density_of_states_mass_mₑ": 6.1, "effective_density_of_conduction_states_at_300_K_per_cm3": 3.7e+20, "distance_to_the_next_conduction_band_of_its_spin_eV": 0.07, "hole_mass_mₑ": 4.2, "hole_masses_by_direction_mₑ": {"along c": 2.6, "along b": 3.1, "normal to the bc plane": "over 50"}, "hole_density_of_states_mass_mₑ": 7.7, "effective_density_of_valence_states_at_300_K_per_cm3": 5.4e+20, "distance_to_the_next_valence_band_of_its_spin_eV": 0.28}, "ground_state": {"method": "r²SCAN", "program": "dft", "energy_above_hull_meV_per_atom": 58, "magnetic_order": "antiferromagnetic"}, "notes_on_the_results": {"notes": ["Holes: 2.59 mₑ along c, 3.15 along b and 150 normal to the bc plane, with a harmonic mean of 4.22. Their density-of-states mass, with all bands and valleys, is 7.72 mₑ. At the edge's own wavevector, the next band of its spin lies 0.77 eV lower. Among the states within 0.1 eV of the edge, that vertical distance falls to about 0.28 eV.", "The gap of these bands, 0.71 eV, is well under HSE06's, 1.63, so their edges may be other states than the real ones, or have other shapes.", "The magnetic cell is twice as large as the crystal's primitive cell. That folds the bands, so the next band can be the same one, brought from another wavevector.", "The remaining notes are on the crystal's structure and ground state.", "The ground state's moments on plutonium are the spins alone, without the orbital moments that spin–orbit coupling brings. The real moments on plutonium, and their order, may be quite different, or they may vanish."], "on_the_method": {"known_error": "We have no test on magnets or on bands as narrow as its electrons' and holes', whose masses depend strongly on the functional, and whose real carriers often hop as small polarons."}}, "run_times": {"this_property": ["r²SCAN single point with band energies, 5 runs (20 atoms, 160 k-points, spin-polarised): from 54 s (bands at 98 k-points) to 4.6 min (bands at 320 k-points) on 16 vCPUs, summing to 9.7 min.", "BoltzTraP2, band interpolation and Boltzmann transport (20 atoms, 16 bands, 631 irreducible k-points): 11 s on 4 vCPUs (AMD EPYC).", "Together these used 2.6 vCPU-hours."]}}